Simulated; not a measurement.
{"formula": "Mg2TlIn", "space_group": "R-3m", "property": "plasma frequency and Fermi velocity", "method": {"name": "r²SCAN", "program": "The DFT code and BoltzTraP2 26.3.1", "known_error": "In our tests on 28 metals, its plasma frequencies missed the measured ones by 13% in the median and were mostly too high, most of all in the magnets Fe and FeSn, at 1.7 and 2.6 times the measured."}, "notes": ["BoltzTraP2 interpolated the bands from 595 irreducible k-points. The sums over the Fermi surface are at 300 K, without spin–orbit coupling. The plasma frequency is Drude's, unscreened. All electrons are taken to have one mean free path λ, which isn't calculated. Correlations that make electrons heavier are left out."], "caution": "The crystal's structure or ground state is in some doubt; see the notes after the results.", "structure": {"cell": {"a": 3.424, "c": 28.179}, "sites": [["Mg", "6c", 0, 0, 0.2499], ["Tl", "3a", 0, 0, 0], ["In", "3b", 0, 0, 0.5]], "relaxed_in": "r²SCAN", "starting_structure": "a calculated one from the Alexandria database"}, "values": {"plasma_frequency_eV": 7.63, "rms_fermi_velocity_1e5_m_per_s": 12.4, "resistivity_times_mean_free_path_1e-16_ohm_m2": 11.1, "lowest_plasma_frequency_eV": 6.69, "highest_plasma_frequency_eV": 8.06, "resistivity_times_mean_free_path_along_best_axis_1e-16_ohm_m2": 10.4, "resistivity_times_mean_free_path_along_worst_axis_1e-16_ohm_m2": 12.9}, "ground_state": {"method": "r²SCAN", "program": "dft", "energy_above_hull_meV_per_atom": 25, "magnetic_order": "none"}, "notes_on_the_results": {"notes": ["The plasma frequency is 8.06 eV in the ab plane and 6.69 along c, with a root mean square of 7.63. On their own k-mesh, these sums have 0.35 states per eV and atom at the Fermi level.", "The resistivity times λ is 10.4 × 10⁻¹⁶ Ω m² in the ab plane and 12.9 along c, with a harmonic mean of 11.1.", "The remaining notes are on the crystal's structure and ground state.", "Learned potentials relaxed some other structures of this formula and put them higher, and DFT didn't calculate them, so one may still be lower."]}, "run_times": {"this_property": ["r²SCAN single point with band energies, 4 runs (4 atoms, 578 k-points): from 11 s (bands at 88 k-points) to 19 s (bands at 320 k-points) on 4 vCPUs (Intel Xeon), summing to 61 s.", "r²SCAN single point with band energies (4 atoms, 578 k-points, bands at 595 k-points): 6 s on 16 vCPUs (Intel Xeon).", "BoltzTraP2, band interpolation and Boltzmann transport, 3 runs (4 atoms, 5 bands): from 10 s (88 irreducible k-points) to 10 s (595 irreducible k-points) on 4 vCPUs (Intel Xeon), summing to 30 s.", "Together these used 7.7 vCPU-minutes."]}}